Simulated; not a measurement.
{"formula": "La3In5", "space_group": "Cmcm", "property": "surface energy and work function", "of": {"face": "(1 1 1)", "termination": "La, with La at 0.51 Å and 2 In at 0.76 Å beneath it as cut"}, "method": {"name": "r²SCAN on a slab", "program": "dft", "known_error": "In our r²SCAN tests, work functions were 0.2 eV too low on average and up to 0.7 (37 faces of 16 crystals), and five elements' mean surface energies within 21% of measurement; compounds' are untested."}, "notes": ["The surface stress is rough: in our test on one face of a metal, it went from 0.8 to 1.9 N/m with the mesh and the thickness.", "The cut breaks 18.9 La–In (3.25 to 3.64 Å) and 3.6 In–In (3.45 to 3.62 Å) bonds per nm², for the two new faces together.", "The slab is bare and stoichiometric. A learned potential (PET-OMat) chose its cut and starting positions, from which r²SCAN relaxed it. A reconstruction may have been missed, and no other thickness was tried."], "values": {"surface_energy_J_per_m2": 0.84, "work_function_eV": 3.01, "tensile_surface_stress_averaged_over_directions_N_per_m": 0.9, "outer_atoms_move_out_from_slab_middle_A": {"La": -0.09}}, "structure": {"cell": {"a": 10.422, "b": 8.487, "c": 10.71}, "sites": [["La", "4c", 0, 0.1369, 0.25], ["La", "8e", 0.2968, 0, 0], ["In", "4c", 0, 0.5195, 0.25], ["In", "8f", 0, 0.1919, 0.5538], ["In", "8g", 0.2069, 0.7896, 0.25]], "relaxed_in": "r²SCAN", "starting_structure": "a calculated one from the Open Quantum Materials Database", "slab": {"atoms": 32, "thickness_A": 11.2, "surface_cell": {"a": 6.72, "b": 12.64, "gamma": 83.8}}}, "ground_state": {"method": "r²SCAN", "program": "dft", "energy_above_hull_meV_per_atom": 0, "magnetic_order": "none"}, "notes_on_the_results": {"notes": ["Another cut of this face gives 0.88 J/m²."]}, "run_times": {"this_property": ["The learned potential PET-OMat, first guess at the structure, which DFT may not use (16 atoms): 7 s on 4 vCPUs (Intel Xeon).", "The learned potential PET-OMat, screening and relaxations of candidate slabs, 3 runs (at most 112 atoms): from 37 s (1 face) to 5.0 min (14 faces) on 16 vCPUs (AMD EPYC), summing to 6.7 min.", "r²SCAN relaxation in a fixed cell, 6 runs (cell with vacuum): from 30 s (16 atoms, 36 k-points, 5 steps) to 2.4 min (32 atoms, 20 k-points, 6 steps) on 16 vCPUs (AMD EPYC), summing to 7.8 min.", "r²SCAN single point, 10 runs: from 27 s (16 atoms, 567 k-points) to 92 s (32 atoms, 42 k-points, cell with vacuum) on 16 vCPUs (AMD EPYC), summing to 10 min.", "Together these used 6.6 vCPU-hours.", "These runs were for 6 cuts of its faces together."]}}